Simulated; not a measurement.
{"material": "amorphous Si₅₄Al₂₈P₁₈ oxide", "family": "silicate glasses and oxynitrides", "design": {"base": "Si", "second": "P", "second_percent": 18, "third": "Al", "third_percent": 28, "fourth": null, "fourth_percent": 0, "nitrogen": 0}, "nominal_atomic_percent": {"Al": 9.49, "O": 66.1, "P": 6.1, "Si": 18.31}, "method": "One cell of this glass, which learned potentials quenched from the melt and DFT then relaxed. One cell's values scatter about the glass's. Springs kept the hot anions from pairing. So fast a quench leaves more disorder than a real glass has, and the composition may really crystallise or unmix. VASP then calculated the cells in r²SCAN+rVV10 at one k-point, without spin. A cell counts as relaxed if no force is over 0.15 eV/Å. A learned potential proposes how the ions follow a strain or a field, and directions in which it slides are pinned. That can leave one cell's modulus a fifth too high. The moduli are Voigt's averages, an upper bound. Neighbours are counted within 1.32 times the cation's usual distance to its three nearest anions, and their means are over the cations. The mean bond length averages each kind of bond's median. The formation energy is from the elements' crystals and molecules, whose runs had their own cutoff and k-meshes, with no correction. The electrons' responses are plain r²SCAN's. The spectrum is of independent electrons on a finer mesh, with the empty bands raised by HSE06's shift. Tauc's line is fitted where α is 30,000 to 200,000 per cm, and no gap is given where it ends well below the cells' lowest transitions. The index is at 633 nm, from ε∞ in a finite field, with that spectrum's dispersion.", "check_against_measurements": {"summary": "Against measurements on dense films and bulk glasses of oxides and oxynitrides, this method's mean error, and its root-mean-square error in a change, were: density 1% low and 5% (45 cases); Young's modulus 18% low and 21% (29 cases); index 1% high and 3% (34 cases); dielectric constant κ 3% low and 37% (76 cases); Tauc gap 13% low and 23% (31 cases, and 1 with no value). Over amorphous materials of all sorts, they were 1% high and 2% for 50 bond lengths, and 1% high and 13% for 53 coordination numbers. No formation energy or thermal conductivity was compared.", "properties": {"density": {"bar": "met", "least_change_taken_as_resolved": "12%"}, "Young's modulus": {"bar": "missed, with an error in a change of 21% (23% among films), against a bar of 11% and 64% for predicting no change", "least_change_taken_as_resolved": "26%"}, "refractive index": {"bar": "missed, with an error in a change of 4.1% among films, against a bar of 3.5% and 19% for predicting no change", "least_change_taken_as_resolved": "7%"}, "dielectric constant κ": {"bar": "missed, with an error in a change of 37% (45% among films), against a bar of 15% and 90% for predicting no change", "least_change_taken_as_resolved": "57%"}, "Tauc gap": {"bar": "missed, with an error in a change of 23%, against a bar of 9% and 39% for predicting no change", "least_change_taken_as_resolved": "26%"}, "mean bond length": {"bar": "missed, with an error in a change of 2.7% among films, against a bar of 2% and 22% for predicting no change", "least_change_taken_as_resolved": "4%"}, "mean coordination number": {"bar": "missed, with an error in a change of 13% (15% among films), against a bar of 10% and 69% for predicting no change", "least_change_taken_as_resolved": "17%"}}}, "atoms_in_the_cell": {"Al": 10, "O": 68, "P": 6, "Si": 19}, "density_g_per_cm3": 2.267, "youngs_modulus_gpa": 73.802, "mean_coordination": 4.029, "mean_bond_length_angstrom": 1.644, "formation_energy_ev_per_atom": -2.877, "bulk_modulus_gpa": 45.099, "shear_modulus_gpa": 30.068, "failures": [], "structure_from_the_learned_potential": {"cubic_cell_side_angstrom": 11.521, "positions_angstrom": {"Al": [[6.12, 4.716, 0.052], [10.661, 2.058, 10.979], [2.238, 2.217, 6.67], [4.355, 9.893, 7.994], [8.018, 4.49, 4.378], [10.313, 7.326, 10.177], [1.419, 2.771, 4.037], [7.022, 11.28, 6.812], [5.369, 7.93, 1.549], [2.171, 3.869, 10.602]], "O": [[1.123, 1.957, 7.93], [2.18, 7.607, 8.952], [0.672, 2.828, 10.483], [8.189, 10.54, 5.753], [2.057, 3.799, 5.819], [2.993, 2.922, 3.389], [5.528, 3.069, 7.843], [8.445, 0.637, 10.941], [11.166, 0.923, 0.677], [1.967, 10.993, 1.532], [6.996, 8.136, 1.063], [10.442, 0.269, 5.116], [0.494, 7.31, 10.788], [9.396, 7.773, 2.203], [11.167, 10.345, 2.33], [9.6, 5.567, 3.845], [11.451, 3.649, 4.004], [8.546, 10.23, 1.306], [3.632, 8.361, 7.15], [7.737, 3.116, 3.33], [6.835, 5.712, 4.366], [1.037, 8.398, 6.933], [4.496, 6.177, 5.298], [1.343, 1.491, 5.324], [2.962, 2.635, 9.68], [0.332, 9.76, 9.128], [9.275, 8.258, 11.17], [3.893, 11.488, 0.001], [5.628, 10.344, 7.002], [1.785, 5.924, 4.31], [1.613, 5.301, 9.718], [0.066, 6.13, 2.247], [6.658, 3.431, 1.124], [5.328, 7.273, 3.162], [10.456, 7.692, 8.493], [0.618, 1.13, 3.096], [9.526, 3.349, 11.444], [10.419, 9.927, 6.983], [7.567, 2.471, 9.436], [2.741, 10.532, 8.338], [5.048, 6.088, 0.713], [1.067, 10.445, 4.52], [5.441, 2.188, 2.861], [7.711, 5.175, 11.005], [9.279, 5.292, 1.345], [7.496, 1.144, 1.832], [10.064, 5.586, 10.458], [4.07, 9.087, 1.241], [9.931, 1.589, 9.396], [2.239, 9.594, 10.875], [2.952, 6.871, 11.083], [1.358, 0.394, 10.087], [2.906, 4.405, 0.538], [1.011, 8.223, 3.301], [11.433, 5.371, 5.979], [6.322, 10.951, 0.151], [5.44, 1.148, 9.789], [5.027, 9.989, 9.623], [2.261, 6.229, 6.916], [10.261, 9.224, 4.507], [9.165, 3.943, 5.563], [7.994, 0.19, 8.42], [2.711, 6.579, 2.061], [6.523, 1.303, 6.198], [3.798, 1.553, 6.655], [5.399, 3.851, 10.295], [5.09, 3.252, 5.209], [4.858, 4.801, 3.167]], "P": [[6.844, 2.48, 2.277], [2.331, 7.69, 7.385], [5.329, 6.059, 4.105], [9.142, 4.819, 11.379], [8.455, 1.191, 9.444], [1.733, 6.743, 10.168]], "Si": [[3.085, 10.219, 0.604], [10.503, 4.548, 4.932], [9.985, 6.293, 2.401], [8.526, 8.597, 1.023], [1.534, 5.317, 5.771], [0.08, 9.474, 3.632], [1.585, 1.828, 9.433], [1.401, 6.712, 2.976], [5.257, 2.213, 6.478], [0.431, 0.394, 4.601], [11.249, 8.938, 7.894], [9.731, 10.361, 5.587], [5.871, 2.649, 9.35], [0.485, 0.099, 1.745], [1.739, 10.427, 9.567], [7.708, 11.455, 0.698], [4.503, 3.292, 3.719], [5.172, 11.262, 10.556], [3.413, 5.883, 0.804]]}}, "structure_relaxed_by_dft": {"cubic_cell_side_angstrom": 11.501, "positions_angstrom": {"Al": [[6.119, 4.718, 0.05], [10.634, 2.072, 10.964], [2.232, 2.208, 6.67], [4.333, 9.891, 7.971], [8.012, 4.474, 4.391], [10.321, 7.302, 10.171], [1.403, 2.743, 4.021], [7.013, 11.283, 6.801], [5.369, 7.918, 1.546], [2.171, 3.86, 10.57]], "O": [[1.091, 1.939, 7.91], [2.157, 7.602, 8.926], [0.666, 2.833, 10.469], [8.159, 10.529, 5.733], [2.066, 3.787, 5.829], [2.972, 2.906, 3.368], [5.516, 3.081, 7.83], [8.437, 0.632, 10.904], [11.134, 0.937, 0.684], [1.96, 10.98, 1.531], [6.998, 8.119, 1.07], [10.43, 0.256, 5.116], [0.518, 7.295, 10.782], [9.399, 7.766, 2.213], [11.144, 10.328, 2.329], [9.582, 5.552, 3.852], [11.427, 3.636, 4.026], [8.54, 10.222, 1.303], [3.62, 8.368, 7.137], [7.738, 3.104, 3.335], [6.807, 5.669, 4.356], [1.033, 8.397, 6.911], [4.476, 6.152, 5.273], [1.356, 1.476, 5.319], [2.948, 2.627, 9.634], [0.323, 9.734, 9.115], [9.286, 8.24, 11.159], [3.879, 11.475, 11.496], [5.611, 10.365, 7.001], [1.788, 5.892, 4.286], [1.628, 5.295, 9.687], [0.064, 6.083, 2.23], [6.671, 3.453, 1.135], [5.323, 7.243, 3.147], [10.464, 7.64, 8.48], [0.616, 1.129, 3.101], [9.501, 3.348, 11.448], [10.375, 9.897, 6.982], [7.545, 2.467, 9.427], [2.725, 10.533, 8.326], [5.058, 6.089, 0.709], [1.072, 10.41, 4.513], [5.441, 2.189, 2.84], [7.704, 5.164, 10.962], [9.222, 5.294, 1.354], [7.487, 1.16, 1.808], [10.071, 5.573, 10.477], [4.071, 9.074, 1.242], [9.915, 1.614, 9.375], [2.232, 9.573, 10.861], [2.98, 6.859, 11.036], [1.337, 0.395, 10.083], [2.906, 4.4, 0.524], [0.99, 8.19, 3.285], [11.427, 5.376, 5.982], [6.312, 10.939, 0.135], [5.423, 1.132, 9.741], [4.994, 9.95, 9.607], [2.262, 6.239, 6.892], [10.238, 9.193, 4.508], [9.145, 3.943, 5.593], [7.991, 0.208, 8.389], [2.702, 6.574, 2.035], [6.522, 1.325, 6.184], [3.793, 1.541, 6.666], [5.381, 3.83, 10.3], [5.06, 3.24, 5.19], [4.832, 4.79, 3.142]], "P": [[6.847, 2.489, 2.274], [2.324, 7.692, 7.367], [5.315, 6.036, 4.086], [9.122, 4.815, 11.371], [8.445, 1.201, 9.419], [1.747, 6.734, 10.145]], "Si": [[3.08, 10.201, 0.608], [10.483, 4.54, 4.956], [9.965, 6.274, 2.406], [8.528, 8.585, 1.027], [1.548, 5.304, 5.756], [0.072, 9.444, 3.626], [1.563, 1.823, 9.413], [1.396, 6.683, 2.956], [5.242, 2.216, 6.468], [0.44, 0.38, 4.605], [11.219, 8.908, 7.88], [9.701, 10.334, 5.58], [5.852, 2.644, 9.335], [0.479, 0.105, 1.743], [1.724, 10.41, 9.558], [7.698, 11.441, 0.688], [4.483, 3.279, 3.697], [5.155, 11.235, 10.526], [3.423, 5.876, 0.791]]}}, "run_times": ["melt and quench on the learned potential PET-MAD-S 1.6 (with VASP's single points, to correct its pressure), 6 runs (100 to 103 atoms): 6,150 to 9,181 s each on 4 vCPUs (AMD EPYC).", "r²SCAN+rVV10 relaxation in VASP, 6 runs (100 to 103 atoms): 294 to 727 s each on 16 vCPUs (AMD EPYC).", "r²SCAN response to a field in VASP, 4 runs (100 to 103 atoms): 739 to 1,737 s each on 16 vCPUs (AMD EPYC, Intel Xeon).", "r²SCAN response to a field in VASP (again, by damped steps, as the Born charges had missed their sum rule), 3 runs (100 to 103 atoms): 996 to 2,365 s each on 16 vCPUs (AMD EPYC, Intel Xeon).", "r²SCAN+rVV10 force constants in VASP, 4 runs (100 to 103 atoms): 376 to 969 s each on 16 vCPUs (AMD EPYC, Intel Xeon).", "r²SCAN+rVV10 elastic constants in VASP, 6 runs (100 to 103 atoms): 564 to 1,562 s each on 16 vCPUs (AMD EPYC, Intel Xeon).", "HSE06 levels in VASP, 4 runs (100 to 103 atoms): 152 to 182 s each on 16 vCPUs (AMD EPYC).", "r²SCAN optical spectrum in VASP, 4 runs (100 to 103 atoms): 408 to 757 s each on 16 vCPUs (AMD EPYC, Intel Xeon)."]}